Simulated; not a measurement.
{"formula": "TiIr", "space_group": "P4/mmm", "property": "electron–phonon coupling and superconductivity", "method": {"name": "An attempt at harmonic phonons and their coupling to the electrons by linear response in r²SCAN, without spin–orbit coupling", "program": "dft", "known_error": "In our tests, several metals that have been made had an imaginary phonon in PBEsol, and of the 48 that didn't, three had one in r²SCAN."}, "notes": ["The remaining notes are on the crystal's structure and ground state.", "A real form can lie above another if it is made at high pressure or temperature. DFT can also misrank two forms, as r²SCAN puts rutile above anatase, and hcp Co above bcc."], "structure": {"cell": {"a": 2.925, "c": 3.475}, "sites": [["Ti", "1a", 0, 0, 0], ["Ir", "1d", 0.5, 0.5, 0.5]], "relaxed_in": "r²SCAN", "starting_structure": "a measured one from the Crystallography Open Database"}, "values": {"electron_phonon_coupling_lambda": null, "superconducting_temperature_K": null}, "ground_state": {"method": "r²SCAN", "program": "dft", "energy_above_hull_meV_per_atom": 24, "magnetic_order": "none"}, "notes_on_the_results": {"notes": ["No value is given. In r²SCAN it has an imaginary harmonic phonon, of 12.8i meV at q = (0.17, 0.17, 0.5) in the reciprocal axes of the cell that is given. The crystal may distort, or be held by its atoms' own motion, or the functional may be wrong. In that phonon, Ti has 63% of the atoms' mean square displacement and Ir 37%. That displacement is 63% in the plane of a and b and 37% along c. Of the mean square motion between Ti and its nearest neighbours (Ti and Ir), 22% is along the bonds and the rest across them. Spin–orbit coupling is left out, which may matter with Ir.", "The remaining notes are on the crystal's structure and ground state.", "The crystal lies 24 meV per atom above another structure of this formula, one from OQMD in space group Cmmm."]}, "run_times": {"this_property": ["r²SCAN single point (2 atoms, 288 k-points): 5 s on 4 vCPUs (Intel Xeon).", "r²SCAN relaxation, 2 runs (2 atoms, 4 steps): 9 s (2,880 k-points) and 16 s (6,656 k-points) on 4 vCPUs (AMD EPYC).", "r²SCAN DFPT electron–phonon coupling with its ground state, Boltzmann resistivity and Eliashberg equations, stopped early after an imaginary phonon (2 atoms, 1,458 k-points, 54-point q-mesh): 41 s on 16 vCPUs (AMD EPYC).", "Together these used 13 vCPU-minutes."]}}